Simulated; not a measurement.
{"formula": "LiTeF5", "space_group": "Cc", "property": "electric field gradients and quadrupole couplings", "method": {"name": "r²SCAN", "program": "dft", "known_error": "In our tests on 74 crystals, 83 quadrupole couplings of various elements lay typically 10% from the measured ones, and within 25% four times in five, though small ones can be far off."}, "notes": ["The gradients are for atoms at rest. Vzz is the tensor's principal value of largest size. A coupling is the size of eQVzz/h, for the isotope's tabulated quadrupole moment Q (Stone, IAEA, INDC(NDS)-0833, 2021). A site's number counts its element's sites in the structure's order.", "Spin–orbit coupling is left out, which can move the gradients at and beside Te. In our tests it moved some heavy elements' by next to nothing, and Bi's in Bi₂Se₃ by over half.", "The remaining notes are on the crystal's structure and ground state.", "The gap of a halide in r²SCAN is typically 25 to 35% too narrow, by our tests."], "caution": "Some of these results are doubtful; see the notes after them.", "values": {"sites": {"Li": {"Vzz_1e21_V_per_m2": 0.046, "asymmetry": 0.97, "Vzz_axis": "at 51° to its shortest bond (to F)", "isotope": "7Li", "quadrupole_coupling_size_MHz": 0.044, "highest_NQR_line_MHz": 0.025}, "Te": {"Vzz_1e21_V_per_m2": -44.0, "asymmetry": 0.06}, "F1": {"Vzz_1e21_V_per_m2": 12.8, "asymmetry": 0.28}, "F2": {"Vzz_1e21_V_per_m2": 12.3, "asymmetry": 0.09}, "F3": {"Vzz_1e21_V_per_m2": 12.3, "asymmetry": 0.12}, "F4": {"Vzz_1e21_V_per_m2": 18.8, "asymmetry": 0.05}, "F5": {"Vzz_1e21_V_per_m2": 12.4, "asymmetry": 0.14}}}, "structure": {"cell": {"a": 9.18, "b": 6.976, "c": 7.126, "beta": 113.81}, "sites": [["Li", "4a", 0, 0.1654, 0], ["Te", "4a", 0.2147, 0.2813, 0.7056], ["F", "4a", 0.0878, 0.3315, 0.8704], ["F", "4a", 0.1434, 0.0085, 0.6843], ["F", "4a", 0.3256, 0.4724, 0.3187], ["F", "4a", 0.3553, 0.1936, 0.9632], ["F", "4a", 0.4024, 0.2084, 0.6471]], "relaxed_in": "r²SCAN", "starting_structure": "a calculated one from the Alexandria database"}, "ground_state": {"method": "r²SCAN", "program": "dft", "energy_above_hull_meV_per_atom": 7, "magnetic_order": "none"}, "notes_on_the_results": {"notes": ["Where the asymmetry is near 1, Vzz's sign and axis say little.", "The remaining notes are on the crystal's structure and ground state.", "The crystal lies 7 meV per atom above another structure of this formula, one built by analogy with a form of NaTeF₅, in space group Pnma."]}, "run_times": {"this_property": ["r²SCAN single point with electric field gradients (14 atoms, 196 k-points): 14 s on 4 vCPUs (AMD EPYC)."]}}